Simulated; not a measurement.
{"formula": "Ca2ZrF8", "space_group": "I-42m", "property": "piezoelectric response", "method": {"name": "r²SCAN, from the Berry phases and stresses of strained cells, the Born charges and the vibrations at Γ, at 0 K", "program": "dft", "known_error": "In our tests of r²SCAN on three crystals like wurtzite, d₃₃ was 2 to 20% from the measured one, and a soft crystal's coefficients, or those whose electrons' and atoms' parts largely cancel, can be much further off."}, "notes": ["The remaining notes are on the crystal's structure and ground state.", "The gap of a halide in r²SCAN is typically 25 to 35% too narrow, by our tests."], "structure": {"cell": {"a": 5.2, "c": 11.217}, "sites": [["Ca", "4e", 0, 0, 0.3274], ["Zr", "2a", 0, 0, 0], ["F", "8i", 0.1792, 0.1792, 0.1633], ["F", "8i", 0.2393, 0.2393, 0.4442]], "relaxed_in": "r²SCAN", "starting_structure": "a calculated one, made by putting other elements into a structure from the Materials Project or the Crystallography Open Database and relaxing it with the learned potential PET-OMat"}, "values": {"largest_longitudinal_e_C_per_m2": null, "largest_longitudinal_d_pC_per_N": null, "largest_shear_d_pC_per_N": null, "size_of_hydrostatic_d_pC_per_N": null, "largest_longitudinal_g_mV_m_per_N": null, "largest_thickness_coupling_k2_percent": null, "largest_shear_thickness_coupling_k2_percent": null, "largest_clamped_film_e31f_C_per_m2": null, "largest_harvesting_figure_GPa": null, "e_C_per_m2": null, "d_pC_per_N": null}, "ground_state": {"method": "r²SCAN", "program": "dft", "energy_above_hull_meV_per_atom": 35, "magnetic_order": "none"}, "notes_on_the_results": {"notes": ["No reliable coefficients were found. The lowest vibration at Γ has a frequency of 19i cm⁻¹, which is within its error of zero, so the calculation can't tell whether the crystal would distort. That vibration's kinetic energy is 100% F."]}, "run_times": {"this_property": ["r²SCAN DFPT Γ-point phonons, permittivity and Born charges with their ground state (11 atoms, 75 k-points, further k-points of its own for the field's response): 16 s on 16 vCPUs (AMD EPYC)."]}}